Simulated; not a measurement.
{"formula": "Co4Nb2O9", "space_group": "P-3c1", "property": "Bader charges", "method": {"name": "r²SCAN+U (U = 2.3 eV on Co), with Bader's analysis of the density", "program": "our DFT code", "known_error": "In our tests on over 100 crystals, our DFT code's and VASP's mean charges of an element differed by 0.01 e in the median, and by about 0.3 e at most, in perchlorates, where our DFT code's match a calculation with all the electrons."}, "notes": ["Sites are numbered by element in the order of the structure's list, and are given only where an element's atoms differ by 0.05 e or more.", "A Bader charge is not an oxidation state: in a salt it's usually smaller, and in an alloy it also counts how the atoms share the space.", "Our own script averages the atoms' charges, and gives any maximum of the density on a bond between two like atoms of a non-metal or metalloid to those atoms.", "The remaining notes are on the crystal's structure and ground state.", "In our tests on oxides, the gap in r²SCAN with a U missed measured ones by 0.5 eV on average, and was about as often too wide as too narrow.", "r²SCAN+U can choose the wrong magnetic order, or give one to a crystal that really has none."], "structure": {"cell": {"a": 5.183, "c": 14.096}, "sites": [["Co", "4d", "1/3", "2/3", 0.0158], ["Co", "4d", "1/3", "2/3", 0.3056], ["Nb", "4c", 0, 0, 0.1415], ["O", "6f", 0.2874, 0, 0.25], ["O", "12g", 0.023, 0.3421, 0.9158]], "relaxed_in": "r²SCAN+U (U = 2.3 eV on Co)", "starting_structure": "a measured one from the Crystallography Open Database"}, "values": {"mean_charges_e": {"Co": 1.43, "Nb": 2.83, "O": -1.26}, "charges_of_unlike_sites_e": {"O1": -1.3, "O2": -1.24}, "mean_basin_volumes_Å3": {"Co": 9.3, "Nb": 9.2, "O": 12.1}}, "ground_state": {"method": "r²SCAN+U", "program": "our DFT code", "energy_above_hull_meV_per_atom": 1, "magnetic_order": "antiferromagnetic"}, "run_times": {"this_property": ["Our DFT code, r²SCAN+U single point with Bader charges (30 atoms, 144 k-points, spin-polarised): 62 s on 16 vCPUs (AMD EPYC)."]}}